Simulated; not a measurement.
{"formula": "Ti5IrPt4", "space_group": "P4/mmm", "property": "magnetic ground state among collinear orders", "method": {"name": "r²SCAN", "program": "dft", "known_error": "On metals with no moment on V to Ni or in an f shell in our tests, it told rightly whether a magnet has a net moment or is an antiferromagnet in 4 of 7, gave moments to 7 of 18 that have no magnetic order, and made weak magnets' moments several times too large. Its competing phases and elements may have used any of our builds. Put on one zero, their energies agreed within 0.13 meV per atom in nine of ten, but about one magnetic run in fifty ended in another state."}, "notes": ["The moments are spins alone, and a site's is that within a sphere whose radius is about 0.4 of its atom's shortest bond.", "A label such as Ti1 counts that element's sites, in the structure's order.", "The values with spin–orbit coupling rest on a further run, with no atom moved and the spins started along c. All the others leave it out.", "r²SCAN can give a metal moments that are too large, or that the real one lacks, and can choose the wrong order."], "caution": "Some of these results are doubtful; see the notes after them.", "structure": {"cell": {"a": 2.835, "c": 19.022}, "sites": [["Ti", "1a", 0, 0, 0], ["Ti", "2g", 0, 0, 0.2026], ["Ti", "2g", 0, 0, 0.406], ["Ir", "1d", 0.5, 0.5, 0.5], ["Pt", "2h", 0.5, 0.5, 0.1017], ["Pt", "2h", 0.5, 0.5, 0.3039]], "relaxed_in": "r²SCAN", "starting_structure": "a calculated one from the Alexandria database"}, "values": {"magnetic_order": "antiferromagnetic", "kind_of_order_is_decided_in_this_method": false, "net_moment_μB_per_formula_unit": 0.0, "site_moments_μB": {"Ti1": [0.62, -0.62], "Ti2": [0.62, -0.62], "Ti3": [0.4, -0.4]}, "with_spin_orbit": {"sizes_of_spin_moments_μB": {"Ti": {"from": 0.37, "to": 0.63}}}, "without_it_on_the_same_k_points": {"sizes_of_spin_moments_μB": {"Ti": {"from": 0.38, "to": 0.64}}}, "list_of_orders": [{"order": "the ground state's order (spins opposed in all of the Ti3–Ti3 pairs at 3.58 Å, all of the Ti1–Ti2 pairs at 3.85 Å and all of the Ti2–Ti3 pairs at 3.87 Å)", "energy_meV_per_magnetic_atom": -12.3}, {"order": "spins opposed in all of the Ti3–Ti3 pairs at 3.58 Å, all of the Ti1–Ti2 pairs at 3.85 Å and half of the Ti2–Ti3 pairs at 3.87 Å", "energy_meV_per_magnetic_atom": -9.6}, {"order": "spins opposed in all of the Ti3–Ti3 pairs at 3.58 Å, all of the Ti1–Ti2 pairs at 3.85 Å and none of the Ti2–Ti3 pairs at 3.87 Å", "energy_meV_per_magnetic_atom": -9.0}, {"order": "parallel spins", "energy_meV_per_magnetic_atom": 0}]}, "ground_state": {"method": "r²SCAN", "program": "dft", "energy_above_hull_meV_per_atom": 23}, "notes_on_the_results": {"notes": ["By their coarse meshes of k-points, the list's energies can be several meV off.", "The magnetic order is undecided, since the lowest states are too close to rank with confidence. One of them has a net moment of 0.7 μB per formula unit, and the values are for another. Spins are parallel out to 2.83 Å, and opposed in all of the Ti3–Ti3 pairs at 3.58 Å and in all of the Ti1–Ti2 pairs at 3.85 Å. The spins form alternating (001) layers, 3.6 to 3.9 Å apart.", "This is the lowest state found from 31 collinear starts. The list's distances and energies, per Ti, are from rougher runs with fewer k-points, on the structure relaxed from parallel spins. With the full k-points, and relaxed only where that promised a gain, this state lies 11.4 meV per Ti below parallel spins. Relaxing this order promised next to no gain, so its structure is the one to which the parallel start relaxed. The list leaves out further states, from −8.5 up."]}}